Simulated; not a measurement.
{"formula": "Sc2ZrN", "space_group": "Immm", "property": "plasma frequency and Fermi velocity", "method": {"name": "r²SCAN", "program": "The DFT code and BoltzTraP2 26.3.1", "known_error": "In our tests on 28 metals, its plasma frequencies missed the measured ones by 13% in the median and were mostly too high, most of all in the magnets Fe and FeSn, at 1.7 and 2.6 times the measured."}, "notes": ["BoltzTraP2 interpolated the bands from 454 irreducible k-points. The sums over the Fermi surface are at 300 K, without spin–orbit coupling. The plasma frequency is Drude's, unscreened. All electrons are taken to have one mean free path λ, which isn't calculated. Correlations that make electrons heavier are left out."], "structure": {"cell": {"a": 3.282, "b": 4.475, "c": 9.999}, "sites": [["Sc", "4i", 0, 0, 0.3481], ["Zr", "2a", 0, 0, 0], ["N", "2d", 0.5, 0, 0.5]], "relaxed_in": "r²SCAN", "starting_structure": "a calculated one from the Alexandria database"}, "values": {"plasma_frequency_eV": 3.34, "rms_fermi_velocity_1e5_m_per_s": 3.27, "resistivity_times_mean_free_path_1e-16_ohm_m2": 15.0, "lowest_plasma_frequency_eV": 2.73, "highest_plasma_frequency_eV": 3.84, "resistivity_times_mean_free_path_along_best_axis_1e-16_ohm_m2": 12.0, "resistivity_times_mean_free_path_along_worst_axis_1e-16_ohm_m2": 23.0}, "ground_state": {"method": "r²SCAN", "program": "dft", "energy_above_hull_meV_per_atom": 106, "magnetic_order": "none"}, "notes_on_the_results": {"notes": ["The plasma frequency is 3.84 eV along a, 3.34 along b and 2.73 along c, with a root mean square of 3.34. On their own k-mesh, these sums have 0.73 states per eV and atom at the Fermi level.", "The resistivity times λ is 12.0 × 10⁻¹⁶ Ω m² along a, 13.7 along b and 23.0 along c, with a harmonic mean of 15.0."]}, "run_times": {"this_property": ["r²SCAN single point with band energies, 3 runs (4 atoms, 576 k-points): from 9 s (bands at 192 k-points) to 15 s (bands at 454 k-points) on 4 vCPUs (AMD EPYC), summing to 35 s.", "BoltzTraP2, band interpolation and Boltzmann transport, 2 runs (4 atoms, 3 bands): 4 s (192 irreducible k-points) and 5 s (454 irreducible k-points) on 4 vCPUs (AMD EPYC).", "Together these used 2.9 vCPU-minutes."]}}